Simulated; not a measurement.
{"formula": "SrMgPd", "space_group": "P-62m", "property": "orbital make-up of the electronic states", "method": {"name": "r²SCAN, with Löwdin's projections of the states", "program": "our DFT code", "known_error": "In our tests on 61 crystals, our DFT code and VASP agreed within 0.05 eV on a centre and 1 point on a share nine times in ten, but another choice of orbitals often changes a share by 10 to 60% of itself, and typically moves a centre by 0.1 eV, or by 0.3 for an early metal's d and 0.7 for a metal's p."}, "notes": ["Our DFT code projects the states on free atoms' orbitals, made orthogonal by Löwdin's method, and our own script averages over energy, so counts and shares are approximate.", "A shell's centre is the mean energy of the middle 80% of its filled states, over all its element's atoms, and its marks are the means around their 10% and 90% points. Its count includes its share of the bonds, so a formally empty shell has one too.", "Energies are from the Fermi level, and states are counted down to −12 eV. A shell may have gaps between its marks, so its centre is a mean and needn't be a level. Weight in a distant band can pull a mark far out, and the centre too.", "Densities of states are of both spins, and are converged to about 5%, except beside narrow peaks and in dips. Those at the Fermi level are averaged over about 0.1 eV, so beside a steep edge they take in its tail.", "The empty d shell of Sr is projected on for the shares, and not for the counts.", "The d shell of Sr is wide enough to take in part of the neighbours' states, so its weight at the Fermi level can be too high."], "caution": "Some of these results are doubtful; see the notes after them.", "values": {"filled_shells": {"Pd 4d": {"electrons_per_atom": 9.7, "centre_eV": -2.88, "lower_mark_eV": -3.4, "upper_mark_eV": -2.5}}, "states_at_the_fermi_level_per_eV_per_atom": 0.36, "mean_states_per_eV_per_atom_in_ranges_from_the_fermi_level": {"−1.5 to 0 eV": 0.34, "−0.3 to 0 eV": 0.27, "0 to 0.3 eV": 0.45, "0 to 1.5 eV": 0.62}, "shares_at_the_fermi_level_percent": {"Sr 4d": 39, "Pd 4d": 8, "the rest": 53}, "states_at_the_fermi_level_per_eV_per_atom_of_its_element": {"Sr 4d": 0.43, "Pd 4d": 0.089}}, "structure": {"cell": {"a": 7.702, "c": 4.369}, "sites": [["Sr", "3f", 0.4166, 0, 0], ["Mg", "3g", 0.7644, 0, 0.5], ["Pd", "1a", 0, 0, 0], ["Pd", "2d", "1/3", "2/3", 0.5]], "relaxed_in": "r²SCAN", "starting_structure": "a calculated one from the Open Quantum Materials Database"}, "ground_state": {"method": "r²SCAN", "program": "our DFT code", "energy_above_hull_meV_per_atom": 19, "magnetic_order": "none"}, "notes_on_the_results": {"notes": ["Within 1.5 eV of the Fermi level the density of states, per eV and atom and averaged over about 0.1 eV, is highest (0.78) at +0.75 eV. Within 1.5 eV of the Fermi level it is lowest (0.21) at −0.30 eV.", "The rest of the states lies in shells that aren't named, such as most elements' outer s, or in no orbital, as between the atoms. At the Fermi level it is so large that the named shells are a poor description. Most metals' empty p shells aren't projected on, so their neighbours' counts and shares take in part of that weight.", "The remaining notes are on the crystal's structure and ground state.", "The crystal lies 19 meV per atom above another structure of this formula, one built by analogy with a form of SrMgPt, in space group Pnma."]}, "run_times": {"this_property": ["Our DFT code, r²SCAN single point with density of states, 2 runs (9 atoms, 288 k-points, 1,500-point k-mesh for the density of states): 18 to 28 s each on 16 vCPUs.", "Of these, the runs added for the analysis of the shells (methods run: r²SCAN) used 7.5 vCPU-minutes.", "Of these, the runs added for the analysis of the Fermi level (methods run: r²SCAN) used 4.8 vCPU-minutes.", "A calculation may also rest on runs that weren't added for it."]}}